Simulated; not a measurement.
{"material": "amorphous Lu₀.₇Hf₀.₃O₁.₂N₀.₃ on GaN", "family": "amorphous insulators on GaN and silicon carbide", "design": {"channel": "GaN", "host": "Lu", "guest": "Hf", "share": 0.3, "nitrogen": 0.2}, "what": "one cell of amorphous Lu₀.₇Hf₀.₃O₁.₂N₀.₃", "formula": "Hf12Lu28N12O48", "method": "Quenched from the melt with the learned potential PET-MAD, which also gave the vibrations, and relaxed with its cell in r²SCAN (our DFT code). The gap with vibrations is from one snapshot, so its difference from the gap at rest is noisy. A gap is at Γ. It passes over one filled level for every 20 anions, and up to as many empty ones that are spread over fewer than ten atoms. The optical permittivity is from r²SCAN in VASP.", "check_against_measurements": {"summary": "Barriers for holes were compared with 18 photoemission values from three groups, mostly of simple oxides on GaN. A change of insulator within one group's values was 0.63 eV off, against 1.03 eV for predicting no change, but among the metal oxides alone it was hardly better than predicting no change. Barriers for electrons failed the same check (1.6 eV off, no better than no change), and oxynitrides, the interface's own dipole and the other properties are unchecked.", "properties": {"barrier for holes": {"bar": "missed, with an error in a change of 0.63 eV, where 0.5 was allowed and predicting no change gives 1.03", "least_change_taken_as_resolved": "0.65 eV"}}, "failed": {"barrier for electrons": "an error in a change of 1.63 eV, against a bar of 0.50 and 1.60 for predicting no change"}}, "known_limit": "Against 12 measured cases on GaN and SiC, ten of this method's conduction edges were within about 0.8 eV, as often high as low. MgO's was about 3 eV too low, and that of an oxide of Al and Ti 1.5 eV too high. So a change in the barrier for electrons between insulators was no better than predicting none.", "caveats": ["By our own rule, a cell is partly crystallised if its cations' strongest Bragg peak is over half a perfect crystal's. Glassy ones have 0.15 to 0.4 of it, and some lie between.", "The hybrid's gaps of these glasses can miss those of real films by about 2 eV either way. Silica's is 9.9 eV against a measured 8.9 (Afanas'ev and Stesmans, 2000), and MgO's barriers on GaN are 2.3 eV for holes and 0.1 for electrons, against a measured 1.2 and 2.8 (Supardan and colleagues, 2019)."], "quench_ps": 13.8, "partly_crystallised": false, "density_g_cm3": 9.521, "optical_permittivity_zz": 4.311, "gap_ev": {"r2scan": 3.027, "hse06": 3.885, "dielectric_dependent_pbe0": 4.471, "dielectric_dependent_pbe0_with_vibrations": 4.346}, "cations": {"Hf": {"anions_around": 5.917, "median_bond_angstrom": 2.104}, "Lu": {"anions_around": 6.0, "median_bond_angstrom": 2.252}}, "largest_force_left_ev_angstrom": 0.031, "structure_from_learned_potential": {"lattice_angstrom": [[11.153, 0.0, 0.0], [0.0, 11.153, 0.0], [0.0, 0.0, 11.153]], "sites_fractional": [["O", 0.3802, 0.1717, 0.51], ["Hf", 0.5759, 0.4355, 0.4551], ["Lu", 0.2217, 0.2042, 0.1122], ["Hf", 0.661, 0.7261, 0.5103], ["O", 0.3625, 0.9868, 0.7106], ["O", 0.5789, 0.1352, 0.0715], ["O", 0.1455, 0.5463, 0.1008], ["Hf", 0.7949, 0.628, 0.2508], ["Hf", 0.0804, 0.9109, 0.9039], ["Lu", 0.2147, 0.9559, 0.3116], ["O", 0.9292, 0.9922, 0.9652], ["N", 0.397, 0.3896, 0.3998], ["Lu", 0.066, 0.3789, 0.6986], ["Lu", 0.0449, 0.1932, 0.3583], ["O", 0.8265, 0.9864, 0.3467], ["O", 0.8913, 0.5546, 0.1106], ["O", 0.7186, 0.515, 0.3764], ["O", 0.6658, 0.5908, 0.1122], ["Lu", 0.4068, 0.7806, 0.8371], ["N", 0.5864, 0.8628, 0.6101], ["Lu", 0.9756, 0.1872, 0.9563], ["Hf", 0.5777, 0.5041, 0.7615], ["O", 0.6915, 0.5935, 0.6415], ["O", 0.5562, 0.6459, 0.8782], ["N", 0.157, 0.3242, 0.2686], ["Lu", 0.0037, 0.6312, 0.9689], ["O", 0.5759, 0.0541, 0.3766], ["Lu", 0.6994, 0.7367, 0.9844], ["O", 0.9512, 0.5307, 0.3231], ["Lu", 0.0027, 0.406, 0.1674], ["N", 0.8715, 0.2669, 0.3215], ["O", 0.8315, 0.7268, 0.4072], ["Lu", 0.2475, 0.7202, 0.0958], ["O", 0.3698, 0.1512, 0.9488], ["O", 0.0332, 0.7507, 0.8128], ["N", 0.8234, 0.6063, 0.8909], ["O", 0.4951, 0.4023, 0.6269], ["Lu", 0.4888, 0.5292, 0.0503], ["O", 0.2939, 0.7413, 0.699], ["O", 0.821, 0.8182, 0.6202], ["N", 0.6602, 0.114, 0.8159], ["Lu", 0.927, 0.8879, 0.4705], ["Lu", 0.8654, 0.658, 0.7132], ["O", 0.111, 0.3175, 0.002], ["Lu", 0.406, 0.7256, 0.3554], ["O", 0.1488, 0.0831, 0.9634], ["Hf", 0.7176, 0.9489, 0.6983], ["O", 0.9653, 0.5241, 0.6156], ["O", 0.3299, 0.6347, 0.9497], ["Hf", 0.6972, 0.017, 0.978], ["O", 0.7425, 0.8762, 0.8591], ["N", 0.5802, 0.8921, 0.0482], ["Lu", 0.6657, 0.9239, 0.2465], ["N", 0.6875, 0.38, 0.8253], ["O", 0.801, 0.7935, 0.1592], ["O", 0.0725, 0.7576, 0.5576], ["O", 0.0178, 0.2824, 0.5368], ["N", 0.3276, 0.8858, 0.4531], ["O", 0.598, 0.7782, 0.3431], ["Lu", 0.1479, 0.632, 0.6882], ["N", 0.8624, 0.3152, 0.0482], ["O", 0.0501, 0.8361, 0.3103], ["O", 0.0671, 0.799, 0.0556], ["O", 0.3394, 0.0927, 0.2191], ["O", 0.6149, 0.2908, 0.335], ["Lu", 0.7439, 0.1515, 0.43], ["Lu", 0.4475, 0.2014, 0.333], ["Lu", 0.9444, 0.9351, 0.1671], ["Lu", 0.7274, 0.2445, 0.1716], ["N", 0.8156, 0.0813, 0.6053], ["Hf", 0.285, 0.4583, 0.2673], ["Lu", 0.0636, 0.6655, 0.3919], ["O", 0.3318, 0.8512, 0.2013], ["Hf", 0.3373, 0.339, 0.5728], ["O", 0.2163, 0.4665, 0.6109], ["Hf", 0.7554, 0.2397, 0.7208], ["O", 0.6135, 0.3741, 0.063], ["O", 0.0823, 0.075, 0.2065], ["Hf", 0.7654, 0.4586, 0.9917], ["Lu", 0.0062, 0.1145, 0.6337], ["O", 0.1027, 0.5138, 0.8383], ["Lu", 0.8761, 0.4145, 0.4586], ["N", 0.1134, 0.0, 0.7449], ["O", 0.7201, 0.3205, 0.5539], ["O", 0.9336, 0.2442, 0.7748], ["O", 0.7847, 0.0572, 0.1331], ["O", 0.2344, 0.6117, 0.3579], ["O", 0.2258, 0.2477, 0.7133], ["Lu", 0.2099, 0.8906, 0.6065], ["O", 0.4393, 0.4259, 0.8744], ["O", 0.3922, 0.6052, 0.1938], ["O", 0.2856, 0.883, 0.9479], ["Lu", 0.4115, 0.9881, 0.0699], ["Lu", 0.5348, 0.2578, 0.9284], ["Hf", 0.2619, 0.0979, 0.8091], ["O", 0.5174, 0.6095, 0.4767], ["Lu", 0.4604, 0.9913, 0.5357], ["O", 0.0808, 0.0258, 0.4784], ["O", 0.35, 0.3779, 0.1092], ["Lu", 0.2464, 0.4521, 0.9516]]}, "structure_after_r2scan": {"lattice_angstrom": [[11.169, 0.038, 0.126], [0.038, 11.171, -0.151], [0.126, -0.151, 11.155]], "sites_fractional": [["O", 0.3784, 0.1728, 0.5069], ["Hf", 0.5732, 0.4389, 0.4561], ["Lu", 0.2232, 0.2022, 0.1116], ["Hf", 0.6627, 0.7228, 0.5081], ["O", 0.3614, 0.9956, 0.7044], ["O", 0.5811, 0.1368, 0.0697], ["O", 0.1417, 0.5488, 0.1], ["Hf", 0.7898, 0.6314, 0.2512], ["Hf", 0.0769, 0.9117, 0.9036], ["Lu", 0.2171, 0.959, 0.3131], ["O", 0.9244, 0.9938, 0.9637], ["N", 0.3969, 0.3901, 0.3989], ["Lu", 0.0611, 0.3825, 0.7004], ["Lu", 0.0445, 0.1968, 0.3582], ["O", 0.8316, 0.9855, 0.345], ["O", 0.8882, 0.5518, 0.1123], ["O", 0.7167, 0.5204, 0.3808], ["O", 0.6623, 0.5918, 0.1135], ["Lu", 0.4032, 0.7675, 0.837], ["N", 0.5892, 0.8658, 0.6042], ["Lu", 0.9769, 0.1878, 0.9536], ["Hf", 0.5769, 0.4976, 0.7622], ["O", 0.6862, 0.591, 0.6402], ["O", 0.5555, 0.6411, 0.881], ["N", 0.1557, 0.3269, 0.2694], ["Lu", 0.0014, 0.6327, 0.9714], ["O", 0.5804, 0.0554, 0.3761], ["Lu", 0.6967, 0.7357, 0.9866], ["O", 0.9488, 0.5323, 0.3245], ["Lu", 0.0017, 0.4066, 0.1677], ["N", 0.8729, 0.2698, 0.321], ["O", 0.8338, 0.7313, 0.4056], ["Lu", 0.2455, 0.7213, 0.0956], ["O", 0.369, 0.1484, 0.9494], ["O", 0.0269, 0.7509, 0.8135], ["N", 0.8232, 0.6033, 0.8944], ["O", 0.491, 0.4035, 0.625], ["Lu", 0.4876, 0.5261, 0.0501], ["O", 0.291, 0.7413, 0.6977], ["O", 0.8208, 0.8163, 0.6201], ["N", 0.6646, 0.1127, 0.8173], ["Lu", 0.926, 0.893, 0.4743], ["Lu", 0.8582, 0.6595, 0.7174], ["O", 0.1122, 0.3148, 0.0025], ["Lu", 0.4084, 0.724, 0.3534], ["O", 0.148, 0.0789, 0.9653], ["Hf", 0.7178, 0.9482, 0.698], ["O", 0.9622, 0.5266, 0.6185], ["O", 0.3277, 0.6301, 0.9483], ["Hf", 0.7024, 0.0164, 0.9805], ["O", 0.7377, 0.8716, 0.8567], ["N", 0.5869, 0.895, 0.0564], ["Lu", 0.6682, 0.9209, 0.2484], ["N", 0.688, 0.3784, 0.8261], ["O", 0.8055, 0.7921, 0.1573], ["O", 0.0736, 0.7604, 0.5551], ["O", 0.0149, 0.284, 0.5379], ["N", 0.3331, 0.8874, 0.45], ["O", 0.6074, 0.7661, 0.3358], ["Lu", 0.1424, 0.6351, 0.6855], ["N", 0.862, 0.3149, 0.0487], ["O", 0.0546, 0.8384, 0.3074], ["O", 0.068, 0.8032, 0.0535], ["O", 0.3404, 0.0937, 0.2189], ["O", 0.6171, 0.2925, 0.3373], ["Lu", 0.7476, 0.1524, 0.4301], ["Lu", 0.4514, 0.1997, 0.3315], ["Lu", 0.9466, 0.9373, 0.1715], ["Lu", 0.7273, 0.2449, 0.1723], ["N", 0.8222, 0.0762, 0.6023], ["Hf", 0.2848, 0.4573, 0.2694], ["Lu", 0.062, 0.6695, 0.3868], ["O", 0.3348, 0.8508, 0.1995], ["Hf", 0.3345, 0.3409, 0.5698], ["O", 0.2121, 0.4662, 0.6098], ["Hf", 0.7585, 0.2375, 0.7206], ["O", 0.613, 0.3736, 0.0643], ["O", 0.086, 0.0745, 0.2077], ["Hf", 0.7645, 0.4564, 0.9928], ["Lu", 0.0127, 0.1165, 0.6334], ["O", 0.104, 0.5166, 0.8393], ["Lu", 0.8741, 0.4194, 0.4607], ["N", 0.1138, 0.0004, 0.7454], ["O", 0.7214, 0.3175, 0.5572], ["O", 0.9333, 0.2452, 0.7765], ["O", 0.7833, 0.0572, 0.1381], ["O", 0.2352, 0.6127, 0.3615], ["O", 0.2201, 0.2498, 0.7171], ["Lu", 0.213, 0.8904, 0.6042], ["O", 0.4392, 0.4204, 0.8732], ["O", 0.3888, 0.6054, 0.1921], ["O", 0.2929, 0.8782, 0.9493], ["Lu", 0.4139, 0.9845, 0.0692], ["Lu", 0.5362, 0.2527, 0.9287], ["Hf", 0.2599, 0.1014, 0.809], ["O", 0.5127, 0.6127, 0.4769], ["Lu", 0.4627, 0.9936, 0.5331], ["O", 0.0867, 0.0261, 0.4768], ["O", 0.348, 0.378, 0.1075], ["Lu", 0.2446, 0.4491, 0.9502]]}, "run_times": ["r²SCAN and HSE06 on the channel's crystal in our DFT code (4 atoms): 11 s on 16 vCPUs (Intel Xeon).", "melt, quench and vibrations of the glass with PET-MAD, 6 runs (100 atoms): 1,238 to 2,257 s each on 4 vCPUs (AMD EPYC, Intel Xeon).", "r²SCAN relaxation of the glass in our DFT code, 6 runs (100 atoms): 292 to 908 s each on 16 vCPUs (Intel Xeon).", "levels of the glass in our DFT code, once with HSE06 and twice with dielectric-dependent PBE0, 6 runs (100 atoms): 770 to 1,617 s each on 16 vCPUs (Intel Xeon).", "melt and quench of the insulator on the channel with PET-MAD, 10 runs (284 atoms): 658 to 1,977 s each on 16 vCPUs (AMD EPYC, Intel Xeon).", "r²SCAN relaxation of the stack in our DFT code, 10 runs (374 atoms): 599 to 1,873 s each on 16 vCPUs (Intel Xeon)."]}